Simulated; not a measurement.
{"formula": "CsFeBr4", "space_group": "Pnma", "property": "electric field gradients and quadrupole couplings", "method": {"name": "r²SCAN+U+rVV10 (U = 2.5 eV on Fe)", "program": "dft", "known_error": "In our tests on 74 crystals, none a known magnet or with a U, 83 quadrupole couplings lay typically 10% from the measured ones, but small ones can be far off, and in four salts with nearly degenerate d orbitals Fe's Mössbauer splittings were mostly 1.6 to 3 times too large."}, "notes": ["The gradients are for atoms at rest. Vzz is the tensor's principal value of largest size. A coupling is the size of eQVzz/h, for the isotope's tabulated quadrupole moment Q (Stone, IAEA, INDC(NDS)-0833, 2021). A site's number counts its element's sites in the structure's order.", "The gradients are those of the magnetic state, whose order, uneven filling of the orbitals or slight distortion can give a site a gradient or an asymmetry that the structure's symmetry forbids. Where it makes a site's atoms differ, the largest is given. An NQR line leaves out the hyperfine field of that order, which would split it.", "The remaining notes are on the crystal's structure and ground state.", "A real form can lie above another if it is made at high pressure or temperature. DFT can also misrank two forms, as r²SCAN puts rutile above anatase, and hcp Co above bcc.", "In our tests on five chlorides and bromides, the gap in r²SCAN with a U was up to 1.5 eV too narrow.", "r²SCAN+U+rVV10 can choose the wrong magnetic order, or give one to a crystal that really has none."], "structure": {"cell": {"a": 12.092, "b": 7.429, "c": 9.785}, "sites": [["Cs", "4c", 0.1803, 0.25, 0.1784], ["Fe", "4c", 0.0726, 0.25, 0.6918], ["Br", "4c", 0.2345, 0.25, 0.5592], ["Br", "4c", 0.4089, 0.25, 0.9361], ["Br", "8d", 0.0815, -0.002, 0.8369]], "relaxed_in": "r²SCAN+U+rVV10 (U = 2.5 eV on Fe)", "starting_structure": "a measured one from the Crystallography Open Database"}, "values": {"sites": {"Cs": {"Vzz_1e21_V_per_m2": -3.3, "asymmetry": 0.11, "isotope": "133Cs", "quadrupole_coupling_size_MHz": 0.274, "highest_NQR_line_MHz": 0.059}, "Fe": {"Vzz_1e21_V_per_m2": -1.05, "asymmetry": 0.4}, "Br1": {"Vzz_1e21_V_per_m2": 21.0, "asymmetry": 0.03, "Vzz_axis": "towards a neighbouring Fe", "isotope": "79Br", "quadrupole_coupling_size_MHz": 157, "highest_NQR_line_MHz": 78.5}, "Br2": {"Vzz_1e21_V_per_m2": 21.2, "asymmetry": 0.01, "Vzz_axis": "towards a neighbouring Fe", "isotope": "79Br", "quadrupole_coupling_size_MHz": 158, "highest_NQR_line_MHz": 79.2}, "Br3": {"Vzz_1e21_V_per_m2": 20.9, "asymmetry": 0.05, "Vzz_axis": "towards a neighbouring Fe", "isotope": "79Br", "quadrupole_coupling_size_MHz": 156, "highest_NQR_line_MHz": 77.9}}}, "ground_state": {"method": "r²SCAN+U+rVV10", "program": "dft", "energy_above_hull_meV_per_atom": 11, "magnetic_order": "antiferromagnetic"}, "notes_on_the_results": {"notes": ["By Löwdin's projections, Br1's p orbital along the axis of Vzz holds 1.70 electrons, and the two across it 1.87 each on average; Br2's p orbital along the axis of Vzz holds 1.70 electrons, and the two across it 1.89 each on average; Br3's p orbital along the axis of Vzz holds 1.71 electrons, and the two across it 1.86 each on average. These counts move charge from anions to cations, so they compare only between sites with like neighbours, and to about 0.03 electron. In our tests an imbalance of under 0.2 electron followed the gradient poorly.", "The remaining notes are on the crystal's structure and ground state.", "Another structure of this formula, one built by analogy with a form of CsFeI₄, in space group P2_1/c, lies 10 meV per atom below the crystal."]}, "run_times": {"this_property": ["r²SCAN+U+rVV10 single point with electric field gradients (24 atoms, 54 k-points, spin-polarised): 1.7 min on 16 vCPUs (AMD EPYC).", "r²SCAN+U+rVV10 single point (24 atoms, 54 k-points, spin-polarised): 1.9 min on 16 vCPUs (AMD EPYC).", "Together these used 57 vCPU-minutes."]}}